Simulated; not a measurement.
{"formula": "YRh5P2", "space_group": "Immm", "property": "plasma frequency and Fermi velocity", "method": {"name": "r²SCAN", "program": "The DFT code and BoltzTraP2 26.3.1", "known_error": "In our tests on 28 metals, its plasma frequencies missed the measured ones by 13% in the median and were mostly too high, most of all in the magnets Fe and FeSn, at 1.7 and 2.6 times the measured."}, "notes": ["BoltzTraP2 interpolated the bands from 283 irreducible k-points. The sums over the Fermi surface are at 300 K, without spin–orbit coupling. The plasma frequency is Drude's, unscreened. All electrons are taken to have one mean free path λ, which isn't calculated. Correlations that make electrons heavier are left out."], "values": {"plasma_frequency_eV": 3.55, "rms_fermi_velocity_1e5_m_per_s": 3.6, "resistivity_times_mean_free_path_1e-16_ohm_m2": 15.5, "lowest_plasma_frequency_eV": 3.21, "highest_plasma_frequency_eV": 4.02, "resistivity_times_mean_free_path_along_best_axis_1e-16_ohm_m2": 13.0, "resistivity_times_mean_free_path_along_worst_axis_1e-16_ohm_m2": 17.2}, "structure": {"cell": {"a": 3.868, "b": 6.702, "c": 9.361}, "sites": [["Y", "2a", 0, 0, 0], ["Rh", "2d", 0.5, 0, 0.5], ["Rh", "8l", 0, 0.2025, 0.3508], ["P", "4j", 0.5, 0, 0.257]], "relaxed_in": "r²SCAN", "starting_structure": "a calculated one from the Alexandria database"}, "ground_state": {"method": "r²SCAN", "program": "dft", "energy_above_hull_meV_per_atom": 29, "magnetic_order": "none"}, "notes_on_the_results": {"notes": ["The plasma frequency is 4.02 eV along a, 3.38 along b and 3.21 along c, with a root mean square of 3.55. On their own k-mesh, these sums have 0.57 states per eV and atom at the Fermi level.", "The resistivity times λ is 13.0 × 10⁻¹⁶ Ω m² along a, 17.2 along b and 17.2 along c, with a harmonic mean of 15.5."]}, "run_times": {"this_property": ["r²SCAN single point with band energies (8 atoms, 360 k-points, bands at 106 k-points): 18 s on 4 vCPUs (AMD EPYC).", "r²SCAN single point with band energies, 2 runs (8 atoms, 360 k-points): 10 s (bands at 283 k-points) and 12 s (bands at 320 k-points) on 16 vCPUs (AMD EPYC).", "BoltzTraP2, band interpolation and Boltzmann transport, 2 runs (8 atoms, 5 bands): 4 s (106 irreducible k-points) and 4 s (283 irreducible k-points) on 4 vCPUs (AMD EPYC).", "Together these used 7.6 vCPU-minutes."]}}